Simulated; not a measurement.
{"material": "amorphous Si₉₂Al₈ oxynitride with 74% N", "family": "silicate glasses and oxynitrides", "design": {"base": "Si", "second": "Al", "second_percent": 8, "third": null, "third_percent": 0, "fourth": null, "fourth_percent": 0, "nitrogen": 74}, "nominal_atomic_percent": {"Al": 3.29, "N": 43.56, "O": 15.3, "Si": 37.85}, "method": "The learned potential PET-MAD-S 1.6 cooled 6 melts of about 102 atoms (starting temperature 3800 to 4100 K) at 84 to 91 K/ps, with its pressure corrected to DFT's, to 45% of their starting temperature, and then to 300 K in a few ps. r²SCAN+rVV10 then relaxed each glass's atoms and volume at 0 K. Springs kept the hot anions from pairing. So fast a quench leaves more disorder than a real glass has, and the composition may really crystallise or unmix. VASP then calculated the cells in r²SCAN+rVV10 at one k-point, without spin. A cell counts as relaxed if no force is over 0.15 eV/Å. A learned potential proposes how the ions follow a strain or a field, and directions in which it slides are pinned. That can leave one cell's modulus a fifth too high. The moduli are Voigt's averages, an upper bound. Neighbours are counted within 1.32 times the cation's usual distance to its three nearest anions, and their means are over the cations. The mean bond length averages each kind of bond's median. The formation energy is from the elements' crystals and molecules, whose runs had their own cutoff and k-meshes, with no correction. The electrons' responses are plain r²SCAN's. The spectrum is of independent electrons on a finer mesh, with the empty bands raised by HSE06's shift. Tauc's line is fitted where α is 30,000 to 200,000 per cm, and no gap is given where it ends well below the cells' lowest transitions. The index is at 633 nm, from ε∞ in a finite field, with that spectrum's dispersion.", "check_against_measurements": {"summary": "Against measurements on dense films and bulk glasses of oxides and oxynitrides, this method's mean error, and its root-mean-square error in a change, were: density 1% low and 5% (45 cases); Young's modulus 18% low and 21% (29 cases); index 1% high and 3% (34 cases); dielectric constant κ 3% low and 37% (76 cases); Tauc gap 13% low and 23% (31 cases, and 1 with no value). Over amorphous materials of all sorts, they were 1% high and 2% for 50 bond lengths, and 1% high and 13% for 53 coordination numbers. No formation energy or thermal conductivity was compared.", "properties": {"density": {"bar": "met", "least_change_taken_as_resolved": "12%"}, "Young's modulus": {"bar": "missed, with an error in a change of 21% (23% among films), against a bar of 11% and 64% for predicting no change", "least_change_taken_as_resolved": "26%"}, "refractive index": {"bar": "missed, with an error in a change of 4.1% among films, against a bar of 3.5% and 19% for predicting no change", "least_change_taken_as_resolved": "7%"}, "dielectric constant κ": {"bar": "missed, with an error in a change of 37% (45% among films), against a bar of 15% and 90% for predicting no change", "least_change_taken_as_resolved": "45%"}, "Tauc gap": {"bar": "missed, with an error in a change of 23%, against a bar of 9% and 39% for predicting no change", "least_change_taken_as_resolved": "26%"}, "mean bond length": {"bar": "missed, with an error in a change of 2.7% among films, against a bar of 2% and 22% for predicting no change", "least_change_taken_as_resolved": "4%"}, "mean coordination number": {"bar": "missed, with an error in a change of 13% (15% among films), against a bar of 10% and 69% for predicting no change", "least_change_taken_as_resolved": "17%"}}}, "density_g_per_cm3": {"mean": 2.956, "standard_error": 0.028, "cells": 6}, "youngs_modulus_gpa": {"mean": 215.017, "standard_error": 7.475, "cells": 6}, "refractive_index": {"mean": 1.92, "standard_error": 0.009, "cells": 4}, "static_dielectric_constant": {"mean": 7.86, "standard_error": 0.233, "cells": 4}, "tauc_gap_ev": {"mean": 4.86, "standard_error": 0.201, "cells": 4}, "mean_coordination": {"mean": 4.024, "standard_error": 0.016, "cells": 6}, "mean_bond_length_angstrom": {"mean": 1.728, "standard_error": 0.001, "cells": 6}, "formation_energy_ev_per_atom": {"mean": -1.506, "standard_error": 0.01, "cells": 6}, "reuss_lower_bound_on_youngs_modulus_gpa": 208.335, "neighbours": {"Al": {"N": {"number": 3.25, "median_distance_angstrom": 1.864}, "O": {"number": 0.9, "median_distance_angstrom": 1.764}}, "N": {"Al": {"number": 0.244, "median_distance_angstrom": 1.864}, "Si": {"number": 2.797, "median_distance_angstrom": 1.737}}, "O": {"Al": {"number": 0.194, "median_distance_angstrom": 1.764}, "Si": {"number": 1.968, "median_distance_angstrom": 1.642}}, "Si": {"N": {"number": 3.221, "median_distance_angstrom": 1.737}, "O": {"number": 0.792, "median_distance_angstrom": 1.642}}}, "spectrum": {"note": "Near and below the gap it includes the defect states that so fast a quench leaves.", "photon_energy_ev": [3.9, 4.4, 4.9, 5.4, 5.9, 6.4, 6.9, 7.4, 7.9], "epsilon_2": [0.033, 0.068, 0.079, 0.184, 0.371, 0.643, 1.145, 1.664, 2.325]}, "notes_on_the_results": {"remarks": ["HSE06's highest filled and lowest empty levels at Γ, which may be a defect's, lie 4.29, 4.71, 3.60, 3.54 eV apart in the cells. It puts the six levels on each side of the gap 0.93 eV further apart, on average, than r²SCAN does.", "Tauc's line is fitted to the cells' mean r²SCAN spectrum of independent electrons, raised by that much, where α is 30,000 to 200,000 cm⁻¹. α first reaches 10,000 cm⁻¹ at 4.95 eV and 100,000 cm⁻¹ at 6.50 eV.", "The cells' own indices are 1.899, 1.939, 1.933, 1.910, and those cells' mean density is 2.962 g/cm³."]}, "run_times": ["melt and quench on the learned potential PET-MAD-S 1.6 (with VASP's single points, to correct its pressure), 6 runs (100 to 102 atoms): 3,693 to 6,710 s each on 4 vCPUs (AMD EPYC, Intel Xeon).", "r²SCAN+rVV10 relaxation in VASP, 6 runs (100 to 102 atoms): 167 to 1,469 s each on 16 vCPUs (AMD EPYC, Intel Xeon).", "r²SCAN response to a field in VASP, 4 runs (100 to 102 atoms): 747 to 1,206 s each on 16 vCPUs (AMD EPYC, Intel Xeon).", "r²SCAN+rVV10 force constants in VASP, 4 runs (100 to 102 atoms): 469 to 713 s each on 16 vCPUs (AMD EPYC).", "r²SCAN+rVV10 elastic constants in VASP, 6 runs (100 to 102 atoms): 567 to 947 s each on 16 vCPUs (AMD EPYC, Intel Xeon).", "HSE06 levels in VASP, 4 runs (100 to 102 atoms): 85 to 125 s each on 16 vCPUs (AMD EPYC, Intel Xeon).", "r²SCAN optical spectrum in VASP, 4 runs (100 to 102 atoms): 426 to 528 s each on 16 vCPUs (AMD EPYC, Intel Xeon)."]}